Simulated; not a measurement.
{"formula": "V2CrNi6", "space_group": "C2/m", "property": "magnetic ground state among collinear orders", "method": {"name": "r²SCAN", "program": "dft", "known_error": "On metals of V to Ni other than oxides and halides in our tests, it told rightly whether a magnet has a net moment or is an antiferromagnet in 82 of 96, made strong magnets' net moments 14% too large on average, and gave moments to 13 of 22 that have no magnetic order. Its competing phases and elements may have used any of our builds. Put on one zero, their energies agreed within 0.13 meV per atom in nine of ten, but about one magnetic run in fifty ended in another state."}, "notes": ["The moments are spins alone, and a site's is that within a sphere whose radius is about 0.4 of its atom's shortest bond.", "A label such as Ni1 counts that element's sites, in the structure's order.", "r²SCAN puts the magnetic metals Cr, Fe and Co too low in energy beside many of their compounds, so one that has been made can seem unstable, most of all where that element is among its competing phases.", "Plain r²SCAN's moments in the antiferromagnetic metals that we tested were about right where the measured ones are large, but 1 to 2 μB too high where those are about 2 μB or less. Plain r²SCAN also gives moments, small or large, to many metals that have no magnetic order."], "caution": "Some of these results are doubtful; see the notes after them.", "structure": {"cell": {"a": 7.986, "b": 3.521, "c": 7.567, "beta": 108.42}, "sites": [["V", "4i", 0.3212, 0, 0.7628], ["Cr", "2a", 0, 0, 0], ["Ni", "4i", -0.0037, 0, 0.668], ["Ni", "4i", 0.3346, 0, 0.1089], ["Ni", "4i", 0.3347, 0, 0.4426]], "relaxed_in": "r²SCAN", "starting_structure": "a calculated one from the Alexandria database"}, "values": {"magnetic_order": "antiferromagnetic", "kind_of_order_is_decided_in_this_method": true, "net_moment_μB_per_formula_unit": 0.0, "site_moments_μB": {"V": [0.47, -0.47], "Cr": [2.58, -2.58], "Ni1": [0.19, -0.19], "Ni2": [0.12, -0.12], "Ni3": [0.12, -0.12]}, "list_of_orders": [{"order": "the ground state's order (spins opposed in none of the Cr–Cr pairs at 3.53 Å, all at 4.37 Å and all at 7.53 Å)", "energy_meV_per_magnetic_atom": -23}, {"order": "spins opposed in none of the Cr–Cr pairs at 3.53 Å, all at 4.37 Å and half at 7.53 Å", "energy_meV_per_magnetic_atom": -18.2}, {"order": "spins opposed in none of the Cr–Cr pairs at 3.53 Å, all at 4.37 Å and none at 7.53 Å", "energy_meV_per_magnetic_atom": -13.5}, {"order": "parallel spins on Cr with V opposed", "energy_meV_per_magnetic_atom": 0}, {"order": "spins opposed in all of the Cr–Cr pairs at 3.53 Å, half at 4.37 Å and half at 7.53 Å", "energy_meV_per_magnetic_atom": 43}]}, "ground_state": {"method": "r²SCAN", "program": "dft", "energy_above_hull_meV_per_atom": 94}, "notes_on_the_results": {"notes": ["By their coarse meshes of k-points, the list's energies can be several meV off.", "Spins are parallel out to 3.52 Å, and opposed in all of the Cr–Cr pairs at 4.36 Å. The spins form alternating (100) layers, 3.8 Å apart.", "This is the lowest state found from ten collinear starts. The list's distances and energies, per Cr, are from rougher runs with fewer k-points, on the structure relaxed from parallel spins. With the two compared states relaxed and with the full k-points, this state lies 26 meV per Cr below the state whose large Cr spins are parallel. The list leaves out further states, from +8.4 up."]}}